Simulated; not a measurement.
{"step": "SiF2I2* → SiF2I* + I*", "face": "tetragonal MoSi₂(112)", "about": "Part of a network of reactions for the thermal atomic layer deposition of MoSi2 on itself. The slab was cut from the crystal at rev-vdW-DF2's lattice (a = 3.215, c = 7.867 Å), and is 8.3 Å thick, with its lowest 57% of atoms held and Si outermost. In rev-vdW-DF2 it had the lowest surface energy of 19 endings of 9 low-index faces that aren't polar, each in its smallest cell, at chemical potentials midway between those of the film's equilibria with its two neighbouring solids. In rev-vdW-DF2's tests of this slab with Cl, CO and an adatom, a finer k-mesh than the energies' moved an energy of adsorption by up to 0.02 eV (1.8%), a wider cell (where the site was the same) by 0.03 eV (2.3%), and more held layers by 0.09 eV (7.4%), where the percentages are of those energies' mean size. Its outer atoms shift off their symmetric places, in patterns that lie within 0.02 eV a cell of one another. The film is taken to be this form of the crystal, though it may grow in another, or be amorphous.", "method": "Plane-wave PAW DFT in our DFT code. rev-vdW-DF2 made the structures and vibrations, from starts that learned potentials proposed, and r²SCAN+rVV10, optB88-vdW and RPBE are single points on those structures. optB88-vdW is close kin to rev-vdW-DF2, so their agreement shows little, and RPBE has no dispersion, so it binds large fragments too weakly. A star marks what is adsorbed. Each fragment is alone in its cell on a clean face, where a film that grows is crowded and rough. Energies are electronic, with no zero-point energy unless they say so. The slab is Mo24Si60, with its lowest 48 atoms held, in a cell of 1.24 nm² by 27.5 Å, with a dipole correction. Its k-mesh is 2×2 shifted for structures and 3×3 for energies, which are extrapolated from a Gaussian smearing of 0.2 eV. Each energy had a search for lower electronic states. rev-vdW-DF2's also tested for a magnet, and the other methods have spin only where it found one. Wavenumbers are with the slab held still, so by the reduced mass the stretch of a bond to one of its atoms is too low, by up to about half where that atom is much the lighter. Reactants and products are each at their lowest found, and apart, from runs that aren't among those timed here. For a metal complex that any cycle doses, a whole silane, H2, O2, O3 and N2O, that is only among the forms in which it lands from the gas. Free molecules and solids were relaxed in rev-vdW-DF2 too, in cells and meshes of their own, and each method has one cutoff for them and the slab. Atoms count as bonded within 1.22 times the sum of their covalent radii plus 0.1 Å, and hollows of different stacking aren't told apart.", "search": "The learned potential PET-MAD began 18 scans and 40 guesses with the bonds half made, and refined the lowest, which it also tried at 24 other places. Another learned potential climbed from 32 copies of the lowest tops. DFT tried 4 of the lowest paths, and a lower one may exist. Moves between sites and conformers are taken to be faster than the step. One calculator jumped between all these structures, which is the likely cause of any warning on its trajectory's energy.", "known_errors": ["Against 15 barriers of small molecules on Ru, Rh, Ir and NiAl, derived from measurements (three are those of functionals that match molecular beams, one of them RPBE), the mean absolute error was 0.41 eV (46% of the mean size) in rev-vdW-DF2, 0.50 (55%) in r²SCAN+rVV10, 0.35 (39%) in optB88-vdW and 0.16 (18%) in RPBE. On average rev-vdW-DF2 put the 7 from the gas 0.56 eV (77%) too low, the 5 splittings on the surface 0.29 eV (31%) too low and the 3 recombinations 0.28 eV (22%) too high. In rev-vdW-DF2, 29 differences between them of over 0.2 eV (0.87 on average) were 58% off, and 86% had the right sign. So rev-vdW-DF2 missed our pass mark (0.2 eV and 25%, with differences under 50% off and 85% right in sign). RPBE met it. Trends between faces are barely tested. No measured case had a halogen, a precursor or a large ligand, or was on Mo or a silicide.", "A random 162 steps were searched again on PET-MAD alone, about three times as hard and from another seed. In rev-vdW-DF2 its top was over 0.1 eV lower (about 14% of a typical barrier) in 24, and that much higher in 11. Only 10 of the lower ones were converged saddles that lead to the products, and those were at most 0.5 eV lower.", "As a test of the program alone, VASP made r²SCAN+rVV10 single points on the same structures for 1099 steps of smaller fragments without spin. Its barriers differed from our DFT code's by a mean 0.004 eV (0.6% of their mean size), and by at most 0.03."], "outcome": "The top is a saddle that was converged on DFT's forces, with a negative curvature along its mode. DFT relaxations from its two sides gave the structures before and after it. Those could stop at 0.05 eV/Å, so either may be a shelf and no true minimum.", "top_above_the_reactants_eV": {"rev-vdW-DF2": 0.23, "r²SCAN+rVV10": 0.31, "optB88-vdW": 0.23, "RPBE": 0.36, "range": "0.13 eV, 46% of their mean size (0.08 eV without RPBE)"}, "top_above_the_free_molecule_eV": {"rev-vdW-DF2": -0.32, "r²SCAN+rVV10": -0.25, "optB88-vdW": -0.43, "RPBE": 0.62, "range": "1.05 eV, 259% of their mean size (0.18 eV without RPBE)", "signs": "differ, but only by RPBE's"}, "reaction_energy_eV": {"rev-vdW-DF2": -1.46, "r²SCAN+rVV10": -1.59, "optB88-vdW": -1.46, "RPBE": -1.51, "range": "0.13 eV, 9% of their mean size (0.13 eV without RPBE)", "signs": "agree"}, "rates": {"about": "By transition-state theory, at kT/h over the highest in free energy of the top and the two sides, with no tunnelling, diffusion or count of equivalent paths. Where two fragments meet, a constant is per site, and is to be multiplied by both coverages. The adsorbate's atoms vibrate harmonically on a rigid slab, with imaginary modes and those under 50 cm⁻¹ raised to that, which understates the entropy of what is loosely bound.", "°C": [200, 300, 400], "forward": {"rev-vdW-DF2_zero_point_change_to_the_top_eV": -0.02, "rev-vdW-DF2_prefactor_over_the_top_at_300_°C_per_s": "2.9e+12", "log10_rate_constant_per_s": {"rev-vdW-DF2": [10.2, 10.6, 10.9], "r²SCAN+rVV10": [9.4, 9.9, 10.3], "optB88-vdW": [10.2, 10.6, 10.9], "RPBE": [8.8, 9.4, 9.9], "range": [1.4, 1.2, 1.0], "range_without_RPBE": [0.8, 0.7, 0.6]}}, "backward": {"rev-vdW-DF2_zero_point_change_to_the_top_eV": -0.01, "rev-vdW-DF2_prefactor_over_the_top_at_300_°C_per_s": "3.0e+12", "log10_rate_constant_per_s": {"rev-vdW-DF2": [-5.4, -2.3, -0.1], "r²SCAN+rVV10": [-7.6, -4.1, -1.6], "optB88-vdW": [-5.4, -2.3, -0.1], "RPBE": [-7.4, -3.9, -1.5], "range": [2.2, 1.8, 1.5], "range_without_RPBE": [2.2, 1.8, 1.5]}}, "from_the_gas": {"about": "Of an ideal gas that is trapped at every collision, and then either leaves or takes this step, on 15 sites a nm².", "collisions_per_site_and_s_at_10_Pa": [4500.0, 4100.0, 3800.0], "log10_chance_per_collision": {"rev-vdW-DF2": [-1.6, -2.0, -2.3], "r²SCAN+rVV10": [-2.4, -2.6, -2.8], "optB88-vdW": [-0.6, -1.1, -1.5], "RPBE": [-11.6, -10.3, -9.3], "range": [11.0, 9.2, 7.8], "range_without_RPBE": [1.8, 1.5, 1.3]}}}, "in_rev-vdW-DF2": {"apart": {"SiF2I2*": "no bond to the slab", "SiF2I*": "Si to 1 Si", "I*": "I to 1 Si"}, "along_the_path": {"before": {"eV_against_the_top_on_the_structures_mesh": -0.19, "parting_Si2–I5_Å": 2.43, "bonded": "no bond to the slab"}, "top": {"eV_against_the_top_on_the_structures_mesh": 0.0, "parting_Si2–I5_Å": 2.5, "bonded": "no bond to the slab"}, "after": {"eV_against_the_top_on_the_structures_mesh": -1.57, "parting_Si2–I5_Å": 4.63, "bonded": "Si to 1 Si; I to 1 Si"}}, "at_the_top": {"bonds_to_the_slab_Å": "none, and the nearest contact is 2.97 Å", "own_bonds_Å": {"F1–Si2": 1.61, "Si2–F3": 1.61, "Si2–I4": 2.5, "Si2–I5": 2.5}, "bader_charge_e": -0.19, "bader_charges_e": {"F1": -0.85, "Si2": 2.34, "F3": -0.86, "I4": -0.41, "I5": -0.41}, "work_function_eV": {"clean": 4.58, "with_it": 5.25}, "largest_move_of_a_slab_atom_Å": 0.16, "wavenumbers_cm-1": "80i 14 15 22 44 49 62 134 137 188 209 350 401 798 848", "structure_Å": "F1 0.00 0.00 4.71; Si2 0.04 0.04 3.10; F3 -1.05 -1.09 2.75; I4 2.41 -0.68 2.79; I5 -0.76 2.39 2.80"}}, "notes": ["SiF2I2* is taken as it lands from the gas, with no full bond from its Si to the slab. A form with one may be much lower, and may be the one in which it lands on another face.", "In RPBE the reactant lies above the free molecule at this structure, so that method's rates here mean little."], "run_times": ["a search for a fragment's poses with the learned potential PET-MAD (89 atoms): 374 s on 16 vCPUs (AMD EPYC).", "a search for a step's saddles with the learned potential PET-MAD (89 atoms): 1,253 s on 16 vCPUs (Intel Xeon).", "rev-vdW-DF2 search for a saddle and its ends in our DFT code, with the learned potential PET-MAD choosing the steps, 2 runs (89 atoms): 662 to 1,011 s each on 16 vCPUs (AMD EPYC, Intel Xeon).", "rev-vdW-DF2 relaxation of a slab in our DFT code (84 atoms): 23 s on 16 vCPUs (AMD EPYC).", "rev-vdW-DF2 single point on a slab in our DFT code, with a search for lower electronic states, 3 runs (84 to 89 atoms): 18 to 340 s each on 16 vCPUs (AMD EPYC, Intel Xeon).", "r²SCAN+rVV10 single point on a slab in our DFT code, with a search for lower electronic states, 2 runs (84 to 89 atoms): 121 to 123 s each on 16 vCPUs (AMD EPYC).", "optB88-vdW single point on a slab in our DFT code, with a search for lower electronic states, 2 runs (84 to 89 atoms): 34 to 73 s each on 16 vCPUs (AMD EPYC).", "RPBE single point on a slab in our DFT code, with a search for lower electronic states, 2 runs (84 to 89 atoms): 23 to 31 s each on 16 vCPUs (AMD EPYC).", "searches for saddles and their ends with a learned potential, and not DFT (89 atoms): 16 s on one shared H100.", "rev-vdW-DF2 force constants of an adsorbate by finite differences in our DFT code (89 atoms): 341 s on 16 vCPUs (AMD EPYC)."]}